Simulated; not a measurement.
{"material": "amorphous SiO₂/largely crystalline HfO₂ with an oxide layer of 50% Ga and 50% Gd", "family": "dipole layers between amorphous silica and largely crystalline hafnia", "design": {"dopant": "Ga", "codopant": "Gd", "share": 50}, "added_cations_1e14_per_cm2": {"Ga": 3.63, "Gd": 3.63}, "method": "Learned potentials made this structure. NEP89 quenched the two films, and PET-MAD relaxed them, and then, with every mass set to 25 u, melted the middle of the stack at 5000 K, held it at 3200 K for 4.5 ps, cooled it to 1400 K in 9 ps and then to 100 K, and relaxed it. r²SCAN in VASP at 420 eV (PAW, Γ point, dipole correction) then relaxed it for up to 12 steps, towards 0.12 eV/Å. Atoms tagged 0 stayed where the potentials put them, and those tagged 2 moved as one body. A threshold shift is the vacuum step of a blank, which is the same stack with a layer of HfO₂, less this stack's. The learned potential is poor for open 4f shells, so it melted Y in place of Gd, and only the DFT relaxation tells the two apart. There Gd is trivalent, with its 4f electrons held in the core, so their levels are left out of the gap. Our DFT code has no PAW file of Eu, Gd or Yb with 4f in the core, so VASP calculated these cells. The undoped ones are our DFT code's.", "check_against_measurements": "This method missed its check: for six elements, differences between mean shifts were 0.32 V off, where 0.25 was allowed and predicting no change gives 0.44. That supports a large change's direction, and not its size. The other quantities are unchecked. No measured shift was compared for Ga. Measured with Gd alone, in other stacks: about −0.35 V from a cap of unknown dose, though +0.11 V without the gate's silicon overlayer (Caraveo-Frescas et al., Applied Physics Letters, 2012).", "limits": "There is no silicon channel, gate metal or fixed charge, and the layer was put at the interface by hand. The potentials have no explicit long-range electrostatics. PET-MAD's energies favour large dipoles more than r²SCAN's do, so it probably exaggerates differences between layers. The slab's free faces can set its gap. The melt's height is fixed by an assumed volume for each oxide, which the added thickness mostly repeats.", "note": "This is one small glass. Its step scatters from glass to glass by 0.6 to 1.2 V, depending on the layer, so only the mean of many is a prediction. A state's shares are of its weight inside VASP's PAW spheres, and another division would give other shares.", "zero_of_the_shifts": "The blank only adds HfO₂ to HfO₂, which should shift nothing, yet its vacuum step lies 0.26 ± 0.05 V from that of the stack with no layer, for an unknown cause. So the zero of these shifts is unsure by about that much, and those from the blank were mostly more negative than the measured ones. This layer's mean shift is negative from the blank and positive from the stack with no layer, so the calculation doesn't show which way it moves a threshold.", "threshold_shift_of_all_cells_V": {"mean": -0.247, "standard_error": 0.072, "cells": 127, "mean_from_the_stack_with_no_layer": 0.017}, "r2SCAN": {"vacuum_step_hafnia_less_silica_eV": -2.014, "slab_gap_eV": 3.772, "highest_filled_state_shares": {"O": 0.96, "Si": 0.01, "Hf": 0.0, "Ga": 0.0, "Gd": 0.03}, "lowest_empty_state_shares": {"O": 0.16, "Si": 0.01, "Hf": 0.67, "Ga": 0.01, "Gd": 0.15}, "threshold_shift_V": 1.045, "largest_force_left_eV_per_angstrom": 0.29, "dopants": {"Ga": {"effective_coordination_number": 4.14, "oxygen_bond_angstrom": 1.872, "share_of_its_oxygens_on_Si": 0.41, "share_of_its_oxygens_on_Hf": 0.59}, "Gd": {"effective_coordination_number": 4.59, "oxygen_bond_angstrom": 2.256, "share_of_its_oxygens_on_Si": 0.55, "share_of_its_oxygens_on_Hf": 0.5}}, "Si_O_Si_bridges": 40, "oxygens_on_one_Si": 16, "O_O_bonds": 0}, "structure_from_the_learned_potentials": {"cell_angstrom": [10.5, 10.5, 29.0], "elements": "O O O Si O O Si O O Si Si Si O O Si Si O Si O Si O Si Si Si O O Si O Si O O O Si Si O O Si O O Si O O Si O O O O O O O O O O Si O Si Si O O Si O O O O O O O O Si O O O O Hf Hf O O O O O O O O Hf Hf O O Hf O O O Hf O O O O Hf Hf O O O O Hf O Hf O O O Hf O Hf Hf O O O O O Hf Hf Hf O O O Hf Hf O O Hf O Hf O O O Hf O Hf O O O O Hf O Hf O Ga O O O O Gd O O O O O Ga O Gd O Ga Ga Gd Gd O", "tags": "01101111001111000100001000001101110101111011110100001100111001111000101021211221222121121211111111222211122221221211122112212211122222112112221111111111111111111111", "positions_angstrom": [[9.99, 1.163, 5.37], [6.722, 1.371, 10.769], [5.258, 7.529, 12.501], [6.334, 0.602, 7.16], [10.075, 8.092, 9.348], [9.595, 6.027, 11.282], [9.047, 2.372, 13.876], [0.794, 10.101, 9.96], [8.33, 4.993, 7.863], [7.31, 4.896, 9.127], [10.41, 2.391, 9.31], [4.339, 8.977, 9.818], [8.634, 9.896, 10.553], [10.157, 3.926, 9.74], [10.016, 8.405, 7.751], [2.273, 7.023, 6.98], [2.165, 5.665, 6.082], [8.018, 6.391, 11.48], [5.89, 4.426, 8.446], [10.462, 2.546, 6.16], [2.137, 4.033, 8.152], [7.879, 7.685, 5.937], [4.528, 3.701, 13.542], [8.198, 4.75, 6.246], [9.816, 9.944, 7.25], [5.176, 10.099, 6.608], [4.969, 8.501, 6.83], [7.59, 0.715, 6.142], [6.975, 2.777, 11.546], [7.286, 6.247, 10.019], [8.616, 7.689, 7.375], [5.714, 3.191, 12.516], [0.11, 4.817, 11.004], [10.104, 9.171, 10.57], [2.608, 6.528, 8.505], [7.435, 3.825, 10.388], [9.007, 10.452, 5.925], [0.053, 1.7, 13.756], [1.536, 5.467, 10.544], [7.807, 0.58, 9.845], [1.984, 0.728, 12.102], [3.49, 7.952, 6.386], [6.308, 8.715, 12.059], [0.034, 8.837, 12.079], [9.03, 1.627, 9.618], [6.477, 9.796, 13.228], [8.546, 9.016, 5.173], [4.708, 3.178, 15.066], [6.987, 0.029, 8.525], [0.841, 7.789, 7.03], [8.214, 6.169, 5.403], [1.482, 3.083, 5.799], [3.38, 7.988, 10.609], [4.445, 2.263, 16.39], [6.249, 7.796, 6.092], [5.566, 3.624, 7.048], [2.603, 5.127, 9.289], [7.739, 7.926, 11.891], [1.371, 1.993, 10.013], [2.477, 4.132, 6.567], [10.492, 2.224, 7.742], [8.977, 3.814, 14.669], [5.691, 9.305, 10.682], [3.416, 10.433, 9.784], [4.557, 5.344, 13.656], [5.664, 2.043, 7.36], [4.088, 3.887, 6.419], [4.992, 8.235, 8.419], [2.019, 0.501, 10.446], [6.736, 4.058, 5.999], [3.902, 4.912, 10.18], [9.41, 3.754, 5.816], [3.651, 0.318, 21.813], [9.116, 0.287, 19.706], [2.239, 5.575, 22.298], [3.366, 2.91, 17.527], [2.453, 9.051, 20.199], [8.86, 2.076, 23.777], [8.862, 9.072, 23.778], [2.878, 5.577, 19.993], [1.124, 0.325, 22.012], [6.375, 3.826, 22.013], [0.802, 9.076, 23.824], [8.267, 5.855, 14.646], [10.155, 0.324, 23.405], [10.286, 2.083, 19.826], [9.893, 3.078, 17.319], [2.24, 9.075, 22.298], [8.278, 2.469, 12.484], [8.86, 5.576, 23.78], [9.975, 6.64, 15.002], [9.211, 3.755, 19.746], [7.78, 1.972, 20.263], [4.972, 9.339, 19.675], [6.922, 7.353, 14.959], [4.98, 1.918, 19.664], [3.745, 7.414, 19.618], [6.8, 5.575, 18.294], [8.903, 7.319, 21.82], [3.61, 9.073, 23.771], [8.903, 0.32, 21.822], [0.801, 2.076, 23.826], [3.57, 9.329, 16.327], [5.457, 7.086, 18.663], [8.143, 3.072, 16.451], [6.376, 0.327, 22.012], [3.65, 3.822, 21.814], [1.122, 3.825, 22.01], [4.903, 7.325, 23.399], [7.727, 5.625, 20.114], [7.491, 9.076, 22.305], [2.238, 2.076, 22.297], [7.554, 0.326, 18.297], [6.049, 2.075, 23.826], [10.428, 0.167, 18.079], [2.606, 0.152, 18.093], [7.642, 3.588, 18.427], [4.903, 0.324, 23.398], [10.155, 3.824, 23.404], [1.175, 9.135, 18.504], [2.434, 2.096, 20.088], [1.125, 7.324, 22.012], [6.376, 7.326, 22.014], [3.715, 3.719, 19.586], [4.903, 3.825, 23.399], [6.05, 5.574, 23.827], [7.411, 5.002, 16.349], [6.559, 8.913, 18.516], [0.002, 7.682, 17.793], [7.49, 2.076, 22.304], [3.608, 2.073, 23.768], [3.61, 5.576, 23.769], [0.803, 5.574, 23.824], [10.155, 7.324, 23.404], [1.491, 9.18, 15.767], [9.286, 7.227, 19.63], [3.652, 7.321, 21.813], [10.308, 8.998, 20.014], [3.946, 8.016, 14.969], [8.9, 3.823, 21.822], [7.49, 5.576, 22.306], [6.05, 9.077, 23.826], [3.696, 0.376, 19.771], [7.788, 9.052, 20.186], [1.494, 2.494, 12.602], [0.373, 3.892, 12.29], [5.246, 4.521, 18.821], [7.604, 5.525, 12.792], [9.376, 9.371, 15.108], [1.136, 1.968, 18.059], [2.935, 8.031, 17.886], [5.659, 9.382, 16.772], [3.895, 0.818, 15.882], [10.225, 5.445, 19.578], [7.912, 7.388, 18.107], [6.585, 1.945, 18.8], [6.014, 2.204, 16.982], [0.548, 9.974, 13.772], [8.183, 1.516, 15.02], [10.388, 8.088, 15.992], [5.26, 7.001, 14.273], [7.254, 9.796, 15.147], [3.524, 6.262, 11.75], [3.06, 3.34, 12.983]]}, "structure_after_r2SCAN": {"cell_angstrom": [10.5, 10.5, 29.0], "elements": "O O O Si O O Si O O Si Si Si O O Si Si O Si O Si O Si Si Si O O Si O Si O O O Si Si O O Si O O Si O O Si O O O O O O O O O O Si O Si Si O O Si O O O O O O O O Si O O O O Hf Hf O O O O O O O O Hf Hf O O Hf O O O Hf O O O O Hf Hf O O O O Hf O Hf O O O Hf O Hf Hf O O O O O Hf Hf Hf O O O Hf Hf O O Hf O Hf O O O Hf O Hf O O O O Hf O Hf O Ga O O O O Gd O O O O O Ga O Gd O Ga Ga Gd Gd O", "tags": "01101111001111000100001000001101110101111011110100001100111001111000101021211221222121121211111111222211122221221211122112212211122222112112221111111111111111111111", "positions_angstrom": [[9.99, 1.163, 5.37], [6.79, 1.275, 10.759], [5.464, 7.286, 12.395], [6.334, 0.602, 7.16], [10.094, 8.023, 9.33], [9.664, 5.931, 11.305], [9.242, 2.182, 13.706], [0.856, 10.013, 9.912], [8.33, 4.993, 7.863], [7.31, 4.896, 9.127], [10.45, 2.326, 9.311], [4.399, 8.915, 9.835], [8.695, 9.817, 10.546], [10.197, 3.846, 9.77], [10.016, 8.405, 7.751], [2.273, 7.023, 6.98], [2.165, 5.665, 6.082], [8.098, 6.311, 11.489], [5.89, 4.426, 8.446], [10.462, 2.546, 6.16], [2.137, 4.033, 8.152], [7.879, 7.685, 5.937], [4.654, 3.506, 13.49], [8.198, 4.75, 6.246], [9.816, 9.944, 7.25], [5.176, 10.099, 6.608], [4.969, 8.501, 6.83], [7.59, 0.715, 6.142], [7.079, 2.692, 11.481], [7.324, 6.214, 10.05], [8.616, 7.689, 7.375], [5.853, 3.05, 12.482], [0.184, 4.732, 11.016], [10.165, 9.092, 10.544], [2.608, 6.528, 8.505], [7.469, 3.765, 10.332], [9.007, 10.452, 5.925], [0.228, 1.501, 13.582], [1.571, 5.422, 10.536], [7.863, 0.496, 9.826], [2.159, 0.58, 12.024], [3.49, 7.952, 6.386], [6.411, 8.581, 12.033], [0.148, 8.706, 12.028], [9.091, 1.537, 9.62], [6.544, 9.602, 13.258], [8.546, 9.016, 5.173], [4.856, 2.874, 14.971], [6.987, 0.029, 8.525], [0.841, 7.789, 7.03], [8.214, 6.169, 5.403], [1.482, 3.083, 5.799], [3.446, 7.958, 10.685], [4.694, 1.838, 16.208], [6.249, 7.796, 6.092], [5.566, 3.624, 7.048], [2.632, 5.124, 9.281], [7.884, 7.852, 11.906], [1.415, 1.904, 10.022], [2.477, 4.132, 6.567], [10.492, 2.224, 7.742], [9.205, 3.565, 14.591], [5.769, 9.216, 10.691], [3.492, 10.353, 9.7], [4.694, 5.13, 13.672], [5.664, 2.043, 7.36], [4.088, 3.887, 6.419], [4.992, 8.235, 8.419], [2.104, 0.393, 10.381], [6.736, 4.058, 5.999], [3.934, 4.911, 10.175], [9.41, 3.754, 5.816], [4.01, -0.271, 21.592], [9.435, -0.272, 19.5], [2.597, 4.986, 22.077], [3.669, 2.441, 17.402], [2.757, 8.475, 19.99], [9.218, 1.487, 23.556], [9.22, 8.483, 23.558], [3.146, 5.008, 19.816], [1.482, -0.264, 21.791], [6.733, 3.237, 21.792], [1.16, 8.487, 23.603], [8.42, 5.567, 14.581], [10.514, -0.265, 23.184], [10.597, 1.536, 19.639], [10.089, 2.658, 17.275], [2.598, 8.486, 22.077], [8.43, 2.388, 12.36], [9.219, 4.987, 23.559], [10.126, 6.365, 14.794], [9.512, 3.2, 19.489], [8.106, 1.379, 20.03], [5.276, 8.726, 19.565], [7.117, 7.081, 14.963], [5.288, 1.324, 19.415], [4.014, 6.85, 19.396], [7.059, 5.069, 18.181], [9.261, 6.73, 21.599], [3.968, 8.483, 23.55], [9.262, -0.269, 21.6], [1.159, 1.487, 23.604], [3.809, 8.949, 16.177], [5.716, 6.556, 18.427], [8.374, 2.711, 16.304], [6.734, -0.262, 21.791], [4.008, 3.233, 21.594], [1.48, 3.236, 21.789], [5.261, 6.736, 23.178], [8.063, 5.069, 19.933], [7.85, 8.487, 22.084], [2.596, 1.487, 22.076], [7.86, -0.257, 18.046], [6.407, 1.486, 23.605], [10.734, -0.363, 17.902], [2.919, -0.384, 17.922], [7.845, 3.067, 18.264], [5.261, -0.265, 23.177], [10.514, 3.235, 23.183], [1.476, 8.587, 18.297], [2.768, 1.494, 19.906], [1.483, 6.735, 21.79], [6.734, 6.737, 21.793], [4.01, 3.163, 19.419], [5.261, 3.235, 23.178], [6.408, 4.985, 23.606], [7.604, 4.599, 16.243], [6.823, 8.348, 18.366], [0.266, 7.162, 17.6], [7.848, 1.487, 22.083], [3.966, 1.484, 23.547], [3.968, 4.987, 23.548], [1.161, 4.985, 23.603], [10.513, 6.735, 23.183], [1.698, 8.816, 15.739], [9.606, 6.679, 19.424], [4.01, 6.731, 21.592], [10.622, 8.448, 19.813], [4.072, 7.744, 14.713], [9.258, 3.234, 21.6], [7.849, 4.986, 22.085], [6.408, 8.488, 23.605], [4.033, -0.208, 19.579], [8.101, 8.509, 19.978], [1.641, 2.363, 12.449], [0.503, 3.79, 12.28], [5.543, 4.026, 18.802], [7.674, 5.38, 12.762], [9.587, 9.13, 15.056], [1.433, 1.46, 17.855], [3.218, 7.508, 17.687], [5.81, 8.959, 16.734], [4.114, 0.42, 15.67], [10.518, 4.895, 19.36], [8.189, 6.848, 17.954], [6.896, 1.364, 18.562], [6.297, 1.69, 16.723], [0.78, 9.781, 13.707], [8.417, 1.26, 14.827], [10.578, 7.759, 15.842], [5.491, 6.757, 14.173], [7.435, 9.61, 15.148], [3.536, 6.186, 11.833], [3.188, 3.189, 12.912]]}, "run_times": ["melt and quench of 2 cells with the learned potential PET-MAD, 64 runs (164 atoms): 2,057 to 6,006 s each on 4 vCPUs (AMD EPYC, Intel Xeon).", "r²SCAN relaxation in VASP, 128 runs (164 atoms): 803 to 10,857 s each on 16 vCPUs (AMD EPYC, Intel Xeon).", "HSE06 single point in VASP, 4 runs (164 atoms): 1,574 to 2,315 s each on 16 vCPUs (AMD EPYC, Intel Xeon)."]}